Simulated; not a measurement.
{"formula": "BaNb2O6", "space_group": "Pbam", "property": "core-level shift in X-ray photoemission", "of": {"line": "Nb 3d", "reference": "niobium, in space group 229"}, "method": {"name": "r²SCAN without spin–orbit coupling, with a core electron taken out of one atom in a supercell of 72 atoms, and the valence electrons relaxed (ΔSCF). Our own script subtracts the reference crystal's result", "program": "VASP 6.6.1, with our DFT code and pydefect 0.10.1 for a charged supercell's images", "known_error": "In our tests on 16 lines of oxides with a gap, 11 shifts were 0.4 to 1.5 eV above the measured ones, by 1.1 on average, and the others, which were Ti's and those of the narrow-gap Bi₂O₂Se, were up to 0.8 below them."}, "notes": ["The hole leaves the supercell charged. The screening part includes a correction of +0.42 eV for its periodic images, with the electrons' permittivity of 4.3 to 5.6 that our DFT code gives in r²SCAN.", "Counted from the valence band's top, as the known error's measurements of such crystals are too, a shift tells as much of that top as of the atom's charge. Counted from the Fermi level, as most spectra are, the line would lie higher by up to that top's real distance from the conduction band. The top is r²SCAN's, whose error differs between kinds of state, so a small shift between two crystals with unlike tops may be the functional's.", "A positive shift is a higher binding energy than the reference's. The initial-state part is from the level's depth in the ground state, and the screening part is positive where the hole is screened less well than in the reference. Satellites, vibrations and surfaces are left out.", "The level's depth is from the crystal's own cell, and the screening part from two runs of the supercell with the same settings, with the hole and without. There the hole's atom is a species of its own, and the others may have softer PAW files.", "The reference was calculated at its measured structure.", "The remaining notes are on the crystal's structure and ground state.", "A measured crystal that otherwise matches it is reported with a distortion to a lower symmetry, which the calculated one lacks.", "In a wide-gap oxide of Ti, V, Nb, Ta, Mo or W, the gap in r²SCAN is typically 0 to 15% below the measured edge of absorption, by our tests."], "structure": {"cell": {"a": 6.13, "b": 10.47, "c": 3.897}, "sites": [["Ba", "2a", 0, 0, 0], ["Nb", "4h", 0.0447, 0.3483, 0.5], ["O", "4g", 0.0925, 0.3483, 0], ["O", "4h", 0.1136, 0.8048, 0.5], ["O", "4h", 0.1955, 0.5397, 0.5]], "relaxed_in": "r²SCAN", "starting_structure": "a measured one from the Crystallography Open Database"}, "values": {"binding_energy_from_the_valence_band_top_eV": 204.87, "binding_energy_shift_eV": 2.57, "initial_state_part_eV": 0.8, "screening_part_eV": 1.78, "counted_from": "the valence band's top", "reference_counted_from": "the Fermi level"}, "ground_state": {"method": "r²SCAN", "program": "our DFT code", "energy_above_hull_meV_per_atom": 0, "magnetic_order": "none"}, "notes_on_the_results": {"notes": ["The remaining notes are on the crystal's structure and ground state.", "The crystal's relaxation began in space group P2_1/c with 18 atoms in the primitive cell, and ended within 0.03 Å of the higher symmetry of space group Pbam."]}, "run_times": {"this_property": ["Our DFT code, r²SCAN DFPT permittivity and Born charges with their ground state (18 atoms, 36 k-points, 36-point k-mesh for the density and further k-points of its own for the field's response): 19 s on 16 vCPUs (AMD EPYC).", "pydefect, image-charge correction: 2 s on 4 vCPUs (Intel Xeon).", "Its runs, timed or not, include those on its reference."]}}